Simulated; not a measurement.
{"title": "Diffusion of Ga through hexagonal VN, by N vacancies", "series": ["Ga in conducting nitrides, on a non-metal's site", "Guests in hexagonal VN, on the N site"], "method": "Plane-wave PAW DFT in our DFT code, in a neutral periodic cell of the ideal crystal, of fixed size, at 0 K, with no zero-point energy or spin–orbit coupling. The learned potential PET-OMat-S 1.0 proposed starting structures, and gives none of the values. r²SCAN relaxed them with quicker settings: a 2×2×2 k-mesh, a smearing of 0.2 eV, coarser grids, larger cores for a host's late metals, and plane waves that fade out around 390 eV. r²SCAN's energies are single points at those structures, on a 6×6×6 mesh (interpolated from a coarser one) with that cutoff at 510 eV and a search for lower electronic and magnetic states, and are extrapolated from a smearing of 0.1 eV to none. PBEsol, RPBE and optB86b-vdW gave single points on the coarse mesh, with spin only where r²SCAN has moments and with those structures stretched to each one's own lattice, and take r²SCAN's correction for the mesh.", "search": "The potential found 10 forms and tried 49 paths between them. r²SCAN then made 9 relaxations, screened the saddles that could matter by single points, and made 5 climbing-image elastic bands, from bent starts. No saddle's vibrations were calculated. The search allows one vacancy, within 4.8 Å of the guest, and at most one host atom on a wrong site, so it leaves out clusters of vacancies. This is diffusion through the perfect lattice, while in a real film grain boundaries are often much faster.", "definitions": "The migration barrier is the highest saddle of the lowest path found on which the guest can travel without end, over the defect's lowest form. The pair has to travel as a whole, so the vacancy must also get round the guest, or leave it and come back. A binding energy is positive where the two attract. The activation energies are the highest saddle over the lone guest on its site, with and without the cost of making the vacancy, and hold at low temperature while few guests are paired. But where a vacancy costs less than the binding energy, most guests on these sites are paired in equilibrium, so the one with equilibrium vacancies counts from the pair, and equals the migration barrier. Clusters aren't allowed for. A guest that prefers another sort of site has to pay that difference too. A removed host atom goes to a reservoir at either of two limits. Each is where the host meets that pure element (body-centred cubic V; N₂ gas) or, if that comes first, where the other element's vacancies cost nothing. Each method has its own limits, which are named as in r²SCAN. These are outer bounds, which ignore antisites, the host's other compounds and any that the guest would form. A relaxation volume is by how much the defect would swell the crystal at a fixed shape (which the bulk modulus also assumes), and directions are on the conventional cell's three axes.", "known_errors": "Against measurements, the main method's activation energies with equilibrium vacancies, taken at a pure element's chemical potential or midway between the two and not at these records' narrower limits, were 51% off on average (2.25 eV, and at worst 101% too high, for Mo in MoSi₂) for 10 cases in TiC, ZrC, NbC, NiAl, MoSi₂, TiSi₂, CoSi₂ and TiN, and 9 were too high. That misses our mark for the values. The other functionals erred alike. The cell's size and the search's limits explain a part. The rest, which wasn't tested, is probably that real samples are off stoichiometry, and diffuse by clusters of defects or along boundaries. So diffusion in a real film may be many decades faster. The barrier wasn't checked apart from the other terms. In tests, a final mesh 1.6 times as dense moved 9 barriers by 0.01 eV on average (0.4% of their size, and 0.03 eV at most), and 21 vacancies' formation energies by 0.03 eV on average (1.4% of their size, and 0.13 eV at most). Cells of twice the size moved 14 barriers by 0.09 eV on average (3.0% of their size, and 0.39 eV at most), and 12 vacancies' formation energies by 0.07 eV on average (2.3% of their size, and 0.29 eV at most). VASP in our DFT code's place moved 7 barriers by 0.01 eV on average (0.3% of their size, and 0.02 eV at most), and 4 vacancies' formation energies by 0.01 eV on average (0.3% of their size, and 0.02 eV at most). The search can miss a lower path or form. Of 53 routes that a test searched again, twice as hard and with other potentials, 4 ended with a saddle or a resting form over 0.1 eV lower, and 2 with one that much higher, by up to 23% of the barrier. Binding energies are less sure in proportion. The denser mesh moved 7 of them by 0.03 eV on average (9% of their size, and 0.06 eV at most), and the larger cells moved 10 by 0.04 eV (10%, and 0.14 eV at most).", "doubts": ["Some of these results are doubtful; see the notes after them."], "host": {"name": "hexagonal VN", "structure": "WC type", "space_group": "P-6m2 (187)", "r²SCAN lattice constants, Å": [2.728, 2.728, 2.633], "r²SCAN bulk modulus, GPa": 359, "supercell": "128 sites, at least 10.53 Å from their images", "formation energy, eV per atom": {"r²SCAN": -1.35, "PBEsol": -1.38, "RPBE": -0.97, "optB86b-vdW": -1.37}, "r²SCAN mean Bader charges, e": {"V": 1.49, "N": -1.49}, "r²SCAN chemical potentials, in eV from the pure elements'": {"V-rich": {"V": 0.0, "N": -2.71}, "N-rich": {"V": -2.71, "N": 0.0}}}, "values": {"migration barrier, eV": {"r²SCAN": 3.39, "PBEsol": 3.16, "RPBE": 3.05, "optB86b-vdW": 3.15}, "vacancy's formation energy, eV": {"against pure N": {"r²SCAN": 3.87, "PBEsol": 3.91, "RPBE": 2.97, "optB86b-vdW": 3.9}, "V-rich": {"r²SCAN": 1.16, "PBEsol": 1.15, "RPBE": 1.02, "optB86b-vdW": 1.16}, "N-rich": {"r²SCAN": 3.87, "PBEsol": 3.91, "RPBE": 2.97, "optB86b-vdW": 3.9}}, "activation energy with equilibrium vacancies, eV": {"V-rich": {"r²SCAN": 3.98, "PBEsol": 3.87, "RPBE": 3.58, "optB86b-vdW": 3.85}, "N-rich": {"r²SCAN": 6.69, "PBEsol": 6.63, "RPBE": 5.52, "optB86b-vdW": 6.58}}, "binding energy of the lowest pair, eV": {"r²SCAN": 0.56, "PBEsol": 0.45, "RPBE": 0.5, "optB86b-vdW": 0.46}, "activation energy at a fixed concentration of vacancies, eV": {"r²SCAN": 2.83, "PBEsol": 2.72, "RPBE": 2.56, "optB86b-vdW": 2.69}, "r²SCAN binding energy of a pair 4.72 Å apart, partly with the quicker settings, eV": 0.13, "the path's highest hop that moves the guest": {"in which": "the guest moves 2.49 Å", "its top over the lowest pair, eV": {"r²SCAN": 1.02, "PBEsol": 1.08, "RPBE": 1.05, "optB86b-vdW": 1.07}}, "directions": "That barrier is for travel within the (0 0 1) plane or any equivalent. A vacancy that goes further than 4.8 Å from the guest wasn't tried, and might open more directions at that barrier.", "migration barrier in all three dimensions (an upper bound), eV": {"r²SCAN": 4.4, "PBEsol": 4.5, "RPBE": 3.99, "optB86b-vdW": 4.34}, "agreement": "r²SCAN, PBEsol, RPBE and optB86b-vdW put the migration barrier from 3.05 to 3.39 eV, a spread of 10% of r²SCAN's value."}, "rates": {"about": "Each is log₁₀ of a rate in s⁻¹, as ν exp(−E/kT) with that functional's energy. ν is 13 THz, the frequency in a sine-shaped well of the limiting hop's r²SCAN height, length and mass. That leaves out the entropy and the number of equivalent hops, which can add two or more decades, and an error of 0.1 eV is 0.75 decades at 400 °C.", "one pair's passages over the highest saddle": {"100 °C": {"r²SCAN": -32.7, "PBEsol": -29.6, "RPBE": -28.1, "optB86b-vdW": -29.4}, "400 °C": {"r²SCAN": -12.3, "PBEsol": -10.6, "RPBE": -9.8, "optB86b-vdW": -10.5}, "800 °C": {"r²SCAN": -2.8, "PBEsol": -1.8, "RPBE": -1.2, "optB86b-vdW": -1.7}}}, "the lowest form, in r²SCAN": {"form": "The guest is on a site of N, 0.12 Å from its centre. Empty site: N (2.5 Å from the guest).", "guest's nearest atoms' distances, Å": {"V": [2.21, 2.21, 2.21, 2.26, 2.26, 2.26], "N": [2.76, 2.76, 2.76, 2.76, 2.76, 2.76, 2.76]}, "guest's Bader charge, e": -0.6, "guest's Bader volume, Å³": 13.2, "guest's moment, μB": 0.0, "relaxation volume, Å³": 13.5, "atoms around the guest (x y z from it, Å)": "V 1.57 0.91 1.25; V 0.00 -1.82 1.25; V -1.57 0.91 1.25; V 0.00 -1.69 -1.50; V 1.47 0.85 -1.50; V -1.47 0.85 -1.50; N 0.00 0.00 -2.76; N 2.76 0.02 -0.12; N 1.36 -2.40 -0.12; N 1.40 2.38 -0.12; N -1.36 -2.40 -0.12; N -2.76 0.02 -0.12; N -1.40 2.38 -0.12; V 2.73 -1.57 1.20; V 0.00 3.15 1.20; V -2.73 -1.57 1.20; V 2.73 -1.58 -1.44; V 0.00 3.15 -1.44; V -2.73 -1.58 -1.44"}, "the highest saddle, in r²SCAN": {"on a hop in which": "an atom of N moves 2.66 Å", "that atom's nearest atoms' distances, Å": {"V": [1.87, 1.88, 2.18, 2.18, 2.18, 2.18], "N": [2.1]}, "guest's nearest atoms' distances, Å": {"V": [2.18, 2.18, 2.24, 2.24, 2.24, 2.24], "N": [2.68, 2.68, 2.75, 2.75, 2.78, 2.83, 2.83]}, "guest's Bader charge, e": -0.54, "guest's Bader volume, Å³": 12.8, "guest's moment, μB": 0.0, "relaxation volume, Å³": 15.3, "atoms around the guest (x y z from it, Å)": "V 1.40 0.80 -1.47; V 1.39 0.80 1.47; V -1.56 0.80 -1.40; V -1.56 0.80 1.40; V -0.08 -1.75 -1.40; V -0.08 -1.75 1.40; N -0.10 -0.06 -2.68; N -0.10 -0.06 2.68; N -1.46 2.33 0.00; N 1.29 -2.43 0.00; N 2.40 1.39 0.00; N -2.83 -0.03 0.00; N -1.44 -2.44 0.00; V -0.13 3.11 -1.34; V -0.13 3.11 1.34; V 2.63 -1.67 -1.34; V 2.63 -1.67 1.34"}, "path": {"about": "Energies here are r²SCAN's with the quicker settings, over form A, which is the lowest with the final ones. These hops can be repeated without end, and each round advances the guest by 2.36 Å along [2 1 0] on average.", "forms": {"A": {"energy, eV": 0.0, "form": "The guest is on a site of N, 0.12 Å from its centre. Empty site: N (2.5 Å from the guest)."}, "B": {"energy, eV": 0.13, "form": "The guest is on a site of N, 0.12 Å from its centre. Empty site: N (2.6 Å from the guest)."}, "C": {"energy, eV": 2.62, "form": "The guest is on a site of N, 0.15 Å from its centre. Empty or shared sites: N (2.9 Å from the guest), N (2.9 Å from the guest). An atom of N lies off the sites, 1.88 Å from the guest."}}, "hops": [{"from": "B", "to": "C", "in which": "an atom of N moves 1.54 Å", "top, eV": 2.77}, {"from": "C", "to": "B", "in which": "an atom of N moves 1.54 Å", "top, eV": 2.77}, {"from": "B", "to": "B", "in which": "an atom of N moves 2.66 Å", "top, eV": 3.5}, {"from": "B", "to": "B", "in which": "the guest moves 2.49 Å", "top, eV": 1.1}]}, "notes_on_the_results": {"doubts": ["The final run for another saddle fell 0.15 eV into another electronic or magnetic state, and the atoms weren't relaxed again.", "A host atom's hop limits the path, and atoms can take wrong sites well under its top. Cycles with two host atoms on wrong sites weren't tried, so the barrier is an upper bound."]}, "run_times": ["r²SCAN relaxation of the perfect supercell, in our DFT code (128 atoms): 50 s on 16 vCPUs (AMD EPYC).", "r²SCAN single points at the full cutoff, on the fine mesh with a search for lower electronic states, and on the coarse mesh, in our DFT code, 2 runs (127 to 128 atoms): 336 to 379 s each on 32 vCPUs (AMD EPYC).", "single points in PBEsol, RPBE, optB86b-vdW, in our DFT code, 2 runs (127 to 128 atoms): 97 to 106 s each on 8 vCPUs (AMD EPYC).", "relaxations of a reference crystal or molecule in each functional, in our DFT code, 8 runs (1 to 8 atoms): 8 to 79 s each on 8 vCPUs (AMD EPYC).", "a search for forms and paths with the learned potential PET-OMat-S 1.0, which only proposes structures (127 atoms): 421 s on 8 vCPUs (Intel Xeon).", "a stretch of the search for the lowest path, which is many r²SCAN relaxations and elastic bands, in our DFT code (127 atoms): 134 s on one H100.", "r²SCAN single points at the full cutoff, on the fine mesh with a search for lower electronic states, and on the coarse mesh, in our DFT code, 6 runs (127 to 128 atoms): 38 to 123 s each on one H100.", "single points in PBEsol, RPBE, optB86b-vdW, in our DFT code, 2 runs (127 to 128 atoms): 11 to 145 s each on one H100.", "a search for single sites' forms with the learned potential PET-OMat-S 1.0, which only proposes structures, 2 runs (127 to 128 atoms): 79 to 530 s each on 4 vCPUs (AMD EPYC).", "r²SCAN relaxations of one site, in our DFT code, 2 runs (127 to 128 atoms): 49 to 112 s each on 8 vCPUs (AMD EPYC, AMD EPYC 9755)."]}